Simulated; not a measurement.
{"subject": "Diffusion of one O adatom on bare TiC(100)", "series": ["Adatoms on bare TiC(100), in which the adatom changes", "O adatoms on bare faces of compounds and semiconductors, in which the substrate changes"], "substrate": "The cell has Ti₃₆C₃₆ and one adatom, in 9.17 × 9.17 Å at 90°, and is 22.0 Å high. The slab was cut from the bulk crystal, with 4 atomic layers. The lowest 2 are held at the bulk's places. Its lattice constants are r²SCAN+rVV10's. The clean slab was relaxed in each semilocal method, also from one random shake, which found nothing lower by over 0.02 eV.", "method": {"r²SCAN+rVV10": "Plane-wave PAW in the DFT code, with a cutoff of 570 eV (the middle of a smooth one), 4 × 4 k-points shifted off Γ, Gaussian smearing of 0.15 eV extrapolated to zero, and a dipole correction. Sites and saddles were run without spin, unless a test of each found a lower magnetic state. Each site and saddle is converged to 0.03 eV/Å on DFT's own forces, and each saddle's DFT curvature along its path is negative or nearly zero, unless a doubt says otherwise. Forces had an SCF tolerance of 1e-6 eV an atom, which is looser than the default. Each energy had the default, and the program's search for lower electronic states.", "rev-vdW-DF2": "Converged in the same way in the same cell, with a cutoff of 510 eV. Its points began at r²SCAN+rVV10's, and it had no search of its own for other sites or paths.", "RPBE": "Converged in the same way in the same cell, with a cutoff of 510 eV. Its points began at r²SCAN+rVV10's, and it had no search of its own for other sites or paths.", "search": "The learned potential PET-MAD-S v1.6.0 and then PET-OMAD-S v1.0.0, corrected to this case's 11 r²SCAN+rVV10 points, proposed the structures. From 6 unlike places it found 2 sites and traced 2 paths between sites. Exchange with the surface's atoms isn't covered. Every energy here is DFT's, but which sites a saddle joins, and the stability of each point in other directions, rest on that corrected potential.", "left_out": "The energies have no zero-point or thermal part, and no spin–orbit coupling. The cell is neutral, and the surface has no defects but those named."}, "known_errors": ["Against 87 measured barriers on flat faces, mostly of metals, r²SCAN+rVV10's median error is 26% (0.08 eV), more often too high than too low, which misses our mark of 20%. Between cases that share an adatom or a substrate and differ by over 0.1 eV, it has the right order in 169 of 186 pairs, with a mean error of 47% of the mean difference. The measurements have errors too, and those of different laboratories sometimes differ severalfold. Only 9 of them aren't on metals (Ge(001), Si(001), TiO2(110), graphene), and there the median error is 31% (0.09 eV), or 26% in PBEsol.", "Against 26 measured adsorption energies of metal atoms, nearly all on metals, r²SCAN+rVV10's median error is 26% (0.53 eV; always guessing the measured median gives 15%), and it binds too strongly in 21. That misses our mark of 10%.", "A harder search from other starts, begun on another potential, was made for 19 random cases of this sort (4 slower ones, on the less symmetric faces above all, had not ended, and may do worse). It changed 1 of 18 barriers by over 0.03 eV (+0.12 eV), and 3 more had a value in only one of the searches. Rearranged structures are only met by chance, and it met one over 0.1 eV below the usual search's lowest in 4 of those cases. In one its lowest site was 0.1 eV (3%) lower.", "Thicker or wider slabs of this sort weren't tried with an adatom."], "meanings": "An adsorption energy is from the clean slab and the free atom, and is negative where the atom binds. A barrier for hopping is the highest saddle on the lowest route that was found from the adatom's lowest site to a copy of it, less that site's energy. A structure counts as rearranged, and not as a site, if an atom of the slab has left its place, or if the adatom lies over 2 Å below where it would touch the slab from above (by covalent radii).", "energies_eV": {"barrier for hopping, in the easiest direction": {"r²SCAN+rVV10": 1.448, "rev-vdW-DF2": 1.323, "RPBE": 1.372}, "adsorption energy": {"r²SCAN+rVV10": -5.339, "rev-vdW-DF2": -5.628, "RPBE": -4.983}}, "agreement_between_methods": ["The barrier for hopping spans 0.125 eV among these 3 methods, or 9% of their mean size.", "The adsorption energy spans 0.645 eV among these 3 methods, or 12% of their mean size.", "They agree on the sign of each energy that more than one of them gives."], "rates_per_second": {"about": "At 25, 100, 250 and 400 °C, for crossing one copy of that saddle from the site that its barrier counts from, by transition-state theory with no tunnelling or recrossing. Every method takes r²SCAN+rVV10's prefactors, which treat the adatom alone, on a held slab, as a quantum harmonic oscillator. The prefactors haven't been checked against measurements, and an error of 0.1 eV in a barrier changes a rate 49-fold at 25 °C and 5.6-fold at 400 °C.", "hopping, in the easiest direction": {"prefactor": "1.3e13, 1.2e13, 1.1e13, 1.1e13 (from vibrations of 9.8, 10.1 and 22.0 THz at the site, and 14.4 and 14.5 THz across the saddle)", "r²SCAN+rVV10": "4.4e-12, 3.4e-7, 1.3e-1, 1.6e2", "rev-vdW-DF2": "5.7e-10, 1.6e-5, 2.0e0, 1.4e3", "RPBE": "8.5e-11, 3.6e-6, 6.8e-1, 5.8e2", "fastest_over_slowest": "1.3e2, 49, 16, 8.6"}}, "routes_in_r²SCAN+rVV10": {"barrier for hopping, in the easiest direction": "Routes of this height span the whole plane. On the corrected potential one of them has 3 moves, of 1.2, 1.4 and 1.2 Å, and advances by (0.0, 3.0) Å."}, "sites_and_saddles_in_r²SCAN+rVV10": {"lowest site": {"nearest_neighbours_A": "1 C at 1.36, 2 Ti at 2.10", "height_over_the_clean_slab's_outermost_atom_A": 1.15, "most_displaced_atom_of_the_slab": "C, by 0.13 Å", "adatom's_Bader_charge_e": -1.15, "adatom's_Hirshfeld_moment_muB": 0.0, "change_in_the_work_function_eV": 0.1, "atoms_around_the_adatom_A": "O 0.00 0.00 0.00; C -0.89 0.00 -1.03; Ti 0.72 -1.55 -1.21; Ti 0.72 1.55 -1.21; C 2.32 0.00 -1.20; Ti -2.41 1.57 -1.26; Ti -2.41 -1.57 -1.26; C -0.82 -3.06 -1.14; C -0.82 3.06 -1.14; Ti -0.80 0.00 -3.34; C 0.70 -1.53 -3.32; C 0.70 1.53 -3.32; C 2.22 -3.05 -1.14; C 2.22 3.05 -1.14; Ti 2.23 0.00 -3.34; C -3.88 0.00 -1.16"}, "saddle of the hop": {"energy_over_the_lowest_site_eV": 1.448, "nearest_neighbours_A": "2 C at 1.80, 2 Ti at 1.98", "height_over_the_clean_slab's_outermost_atom_A": 1.0, "most_displaced_atom_of_the_slab": "Ti, by 0.11 Å", "adatom's_Bader_charge_e": -0.86, "adatom's_Hirshfeld_moment_muB": 0.0, "change_in_the_work_function_eV": 0.0, "adatom's_rough_share_of_the_motion_along_the_path": 0.66, "atoms_around_the_adatom_A": "O 0.00 0.00 0.00; C -1.54 0.00 -0.94; C 1.54 0.00 -0.94; Ti 0.00 -1.63 -1.12; Ti 0.00 1.63 -1.12; C 0.00 -1.54 -3.19; C 0.00 1.54 -3.19; Ti -1.51 0.00 -3.21; Ti 1.51 0.00 -3.21; C -1.53 3.08 -1.01; C 1.53 3.08 -1.01; C -1.53 -3.08 -1.01; C 1.53 -3.08 -1.01; Ti -3.07 1.55 -1.10; Ti -3.07 -1.55 -1.10; Ti 3.07 -1.55 -1.10; Ti 3.07 1.55 -1.10"}}, "clean_surface": {"work_function_eV": {"r²SCAN+rVV10": 4.51, "rev-vdW-DF2": 4.66, "RPBE": 4.27}, "top_layer's_d_band_centre_from_the_Fermi_level_eV": {"r²SCAN+rVV10": {"Ti": 1.91}}}, "free_atom": {"moment_muB": {"r²SCAN+rVV10": 2.0, "rev-vdW-DF2": 2.0, "RPBE": 2.0}}, "run_times": ["r²SCAN+rVV10 relaxation of a clean slab (72 atoms): 227 s on 16 vCPUs (AMD EPYC).", "search for sites and paths on the learned potential PET-MAD-S v1.6.0 (73 atoms): 72 s on 8 vCPUs (AMD EPYC).", "r²SCAN+rVV10 single points that steer the search in the DFT code (73 atoms): 146 s on 16 vCPUs (AMD EPYC).", "search for sites and paths on the learned potential PET-OMAD-S v1.0.0, corrected to the DFT points so far, 5 runs (73 atoms): 50 to 104 s each on 8 vCPUs (AMD EPYC).", "r²SCAN+rVV10 points that settle a minimum, and its search for lower states, in the DFT code (73 atoms): 306 s on 16 vCPUs (AMD EPYC).", "r²SCAN+rVV10 points that settle a saddle, and its search for lower states, in the DFT code (73 atoms): 400 s on 16 vCPUs (AMD EPYC).", "r²SCAN+rVV10 single point of a clean slab, with the search for lower states, in the DFT code (72 atoms): 301 s on 16 vCPUs (AMD EPYC).", "r²SCAN+rVV10 states of a free atom in the DFT code (1 atoms): 51 s on 8 vCPUs (AMD EPYC).", "r²SCAN+rVV10 single points for the adatom's vibrations in the DFT code, 2 runs (73 atoms): 174 to 231 s each on 16 vCPUs (AMD EPYC).", "rev-vdW-DF2 relaxation of a clean slab, 2 runs (72 atoms): 14 to 147 s each on 16 vCPUs (AMD EPYC).", "rev-vdW-DF2 single point of a clean slab, with the search for lower states, in the DFT code (72 atoms): 170 s on 16 vCPUs (AMD EPYC).", "rev-vdW-DF2 states of a free atom in the DFT code (1 atoms): 38 s on 8 vCPUs (AMD EPYC).", "rev-vdW-DF2 points that settle a minimum, and its search for lower states, in the DFT code (73 atoms): 174 s on 16 vCPUs (AMD EPYC).", "rev-vdW-DF2 points that settle a saddle, and its search for lower states, in the DFT code (73 atoms): 207 s on 16 vCPUs (AMD EPYC).", "RPBE relaxation of a clean slab, 2 runs (72 atoms): 15 to 129 s each on 16 vCPUs (AMD EPYC).", "RPBE single point of a clean slab, with the search for lower states, in the DFT code (72 atoms): 159 s on 16 vCPUs (AMD EPYC).", "RPBE states of a free atom in the DFT code (1 atoms): 16 s on 8 vCPUs (AMD EPYC).", "RPBE points that settle a minimum, and its search for lower states, in the DFT code (73 atoms): 157 s on 16 vCPUs (AMD EPYC).", "RPBE points that settle a saddle, and its search for lower states, in the DFT code (73 atoms): 176 s on 16 vCPUs (AMD EPYC)."]}